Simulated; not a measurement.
{"formula": "Fe3Co4Pt", "space_group": "P4/mmm", "property": "magnetocrystalline anisotropy and orbital moments", "method": {"name": "r²SCAN with spin–orbit coupling, in the projected form, by second variation, summed by tetrahedra, without the spins' canting", "program": "dft", "known_error": "On 20 ferromagnetic metals in our tests, given their measured structures and orders, it had the measured easy direction for 16 and the anisotropy constant within a factor of two for 10, but another order can reverse its sign. r²SCAN has no unique form for spins that can tilt. On 60 random magnets with small cells, in the DFT code but with smearing, older PAW data and coarser k-meshes, the spin–orbit part in its multicollinear form, which we trust less, differed from the projected form's by a median of 21%, and had the other sign for 6."}, "notes": ["The anisotropy is for 0 K, and includes the dipolar energy. We haven't tested the orbital moments against measurements.", "An element's sites are numbered as they come in the structure.", "The remaining notes are on the crystal's structure and ground state.", "r²SCAN puts the magnetic metals Cr, Fe and Co too low in energy beside many of their compounds, so one that has been made can seem unstable, most of all where that element is among its competing phases.", "r²SCAN can give a metal moments that are too large, or that the real one lacks, and can choose the wrong order."], "caution": "Some of these results are doubtful; see the notes after them.", "structure": {"cell": {"a": 3.983, "c": 5.992}, "sites": [["Fe", "1a", 0, 0, 0], ["Fe", "1b", 0, 0, 0.5], ["Fe", "1c", 0.5, 0.5, 0], ["Co", "4i", 0, 0.5, 0.2328], ["Pt", "1d", 0.5, 0.5, 0.5]], "relaxed_in": "r²SCAN", "starting_structure": "a calculated one from the Alexandria database"}, "values": {"anisotropy_constant_MJ_per_m3": 0.69, "anisotropy_energy_meV_per_magnetic_atom": 0.058, "easy_axis": "c", "direction_is_clear_of_the_k_point_error": false, "spin_magnetisation_T": 2.02, "orbital_moments_μB": {"spins along c": {"Fe1": 0.062, "Fe2": 0.086, "Fe3": 0.044, "Co": 0.051, "Pt": 0.126}, "spins along a": {"Fe1": 0.055, "Fe2": 0.051, "Fe3": 0.039, "Co": 0.049, "Pt": 0.152}}}, "ground_state": {"method": "r²SCAN", "program": "dft", "energy_above_hull_meV_per_atom": 50, "magnetic_order": "ferromagnetic"}, "notes_on_the_results": {"notes": ["Spin–orbit coupling is added to the collinear state by second variation. In r²SCAN the spin moments within atomic spheres are Fe1 3.02, Fe2 3.17, Fe3 2.96, Co 1.95, Pt 0.40 μB. The magnetic atoms are taken to be those of Fe1, Fe2, Fe3 and Co.", "The easy axis comes out as c. Spins at right angles to it, along a, cost 0.058 meV per magnetic atom more, so K = 0.69 MJ/m³, to within about 0.35 from the k-points and how they are summed. K is too near its error, so which direction is easier isn't settled.", "In meV per magnetic atom, the energy along a less that along c is made of +0.0029 from spin–orbit coupling in second variation with smearing, +0.0601 from removing the smearing and −0.0045 from the dipolar fields between the atoms (without a sample's shape). Half the change in each element's spin–orbit energy is Fe +0.1122, Co −0.0179, Pt −0.0670. That splits what two elements cause together equally between them, and would add up to the first part if second order were exact. Here the shares add up to +0.0273, which is far from it, so they are at best a rough guide to which element causes the anisotropy.", "Orbital moments are means over a site's atoms, projected on orthogonalised (Löwdin) atomic orbitals, in second variation, and positive where parallel to the atom's spin.", "The anisotropy field 2|K|/M would be 0.86 T and the hardness 0.46, but no field, magnetic hardness or energy product is given as a value, since K's sign isn't settled.", "The elements' parts nearly cancel, so second variation may be far off a self-consistent result.", "The dipolar part is summed over the spin density of the run without spin–orbit coupling. It leaves out each atom's field on itself, taking an atom to be all the points that lie nearest to it. With touching spheres as the atoms, it would be −0.004 meV per magnetic atom, in place of −0.005.", "In its projected form, r²SCAN sees the spin density only along the direction that is being tested, so a tilt of the spins away from that direction has no exchange field. Symmetry lets the spins cant when they lie along some of these directions. The projected form leaves out the energy of that canting, which can exceed the whole anisotropy, and reverse its sign.", "By the DFT code's own check, second variation's spin–orbit part may be off even in sign, through terms of higher order in the coupling or too coarse a k-mesh.", "The finest k-mesh has 13,500 points. The directions' energies are summed on it by tetrahedra, which have no smearing but converge more slowly with the k-mesh. The density, the spin and orbital moments and the elements' shares have a Gaussian smearing of 0.1 eV. The PAW data and the cutoff, of 627 eV, are the defaults of the DFT code."]}, "run_times": {"this_property": ["r²SCAN single point (8 atoms, 500 k-points, spin-polarised): 23 s on 4 vCPUs (Intel Xeon).", "NumPy and SciPy, dipolar sum over the spin density: 3 s on 4 vCPUs (Intel Xeon).", "r²SCAN single point with force-theorem magnetic anisotropy, continued from the converged state, 2 runs (8 atoms, 500 k-points, spin-polarised): 3.5 min (4,000-point k-mesh for the non-self-consistent bands) and 8.4 min (13,500-point k-mesh for the non-self-consistent bands) on 4 vCPUs (Intel Xeon).", "Together these used 49 vCPU-minutes."]}}